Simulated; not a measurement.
{"formula": "Sr4CuGa3", "space_group": "Pmm2", "property": "electric field gradients and quadrupole couplings", "method": {"name": "r²SCAN", "program": "our DFT code", "known_error": "In our tests on 74 crystals, 83 quadrupole couplings of various elements lay typically 10% from the measured ones, and within 25% four times in five, though small ones can be far off."}, "notes": ["The gradients are for atoms at rest. Vzz is the tensor's principal value of largest size. A coupling is the size of eQVzz/h, for the isotope's tabulated quadrupole moment Q (Stone, IAEA, INDC(NDS)-0833, 2021). A site's number counts its element's sites in the structure's order."], "caution": "Some of these results are doubtful; see the notes after them.", "structure": {"cell": {"a": 4.423, "b": 4.868, "c": 11.329}, "sites": [["Sr", "1a", 0, 0, 0], ["Sr", "1b", 0, 0.5, 0.4973], ["Sr", "1c", 0.5, 0, 0.7145], ["Sr", "1d", 0.5, 0.5, 0.2135], ["Cu", "1a", 0, 0, 0.312], ["Ga", "1b", 0, 0.5, 0.7971], ["Ga", "1c", 0.5, 0, 0.4016], ["Ga", "1d", 0.5, 0.5, 0.9175]], "relaxed_in": "r²SCAN", "starting_structure": "a calculated one from the Alexandria database"}, "values": {"sites": {"Sr1": {"Vzz_1e21_V_per_m2": 4.0, "asymmetry": 0.3, "isotope": "87Sr", "quadrupole_coupling_size_MHz": 29.5, "highest_NQR_line_MHz": 4.89}, "Sr2": {"Vzz_1e21_V_per_m2": -2.41, "asymmetry": 0.24, "isotope": "87Sr", "quadrupole_coupling_size_MHz": 17.8, "highest_NQR_line_MHz": 2.95}, "Sr3": {"Vzz_1e21_V_per_m2": 2.45, "asymmetry": 0.42, "isotope": "87Sr", "quadrupole_coupling_size_MHz": 18.1, "highest_NQR_line_MHz": 2.97}, "Sr4": {"Vzz_1e21_V_per_m2": 6.43, "asymmetry": 0.29, "isotope": "87Sr", "quadrupole_coupling_size_MHz": 47.4, "highest_NQR_line_MHz": 7.85}, "Cu": {"Vzz_1e21_V_per_m2": -4.3, "asymmetry": 0.08, "Vzz_axis": "along a", "isotope": "63Cu", "quadrupole_coupling_size_MHz": 22.9, "highest_NQR_line_MHz": 11.5}, "Ga1": {"Vzz_1e21_V_per_m2": -2.74, "asymmetry": 0.87, "isotope": "69Ga", "quadrupole_coupling_size_MHz": 11.3, "highest_NQR_line_MHz": 6.34}, "Ga2": {"Vzz_1e21_V_per_m2": 2.87, "asymmetry": 0.89, "isotope": "69Ga", "quadrupole_coupling_size_MHz": 11.9, "highest_NQR_line_MHz": 6.66}, "Ga3": {"Vzz_1e21_V_per_m2": 2.61, "asymmetry": 0.83, "isotope": "69Ga", "quadrupole_coupling_size_MHz": 10.8, "highest_NQR_line_MHz": 5.98}}}, "ground_state": {"method": "r²SCAN", "program": "our DFT code", "energy_above_hull_meV_per_atom": 43, "magnetic_order": "none"}, "repeats": [{"of": "a calculation of field gradients", "report": ["Electric field gradients at Cu, by VASP in r²SCAN, for the crystal at rest. Vzz is the tensor's principal value of largest size, in 10²¹ V/m², and η its asymmetry. C_Q is the size of eQVzz/h, for ⁶³Cu, which has spin 3/2 and Q = −220 mb. Every atom is held where it was in our DFT code's calculation of the field gradients.", "Cu: Vzz = −4.41 along a and η = 0.08, so ⁶³Cu has C_Q = 23.4 MHz and its NQR line at 11.7 MHz.", "Vzz at other sites: Sr1 +4.22, Sr2 −2.48, Sr3 +2.56, Sr4 +6.76, Ga1 −2.59 (with η = 0.83, so of unsure sign), Ga2 +2.77 (with η = 0.90, so of unsure sign), Ga3 +2.40 (with η = 0.88, so of unsure sign).", "In our tests in r²SCAN, gradients of over 10²¹ V/m² differed between the two codes by 2.5% in the median, and by 14% or more at one site in ten.", "The number of sites follows from the structure, which the repeat holds, so it isn't checked."]}], "notes_on_the_results": {"notes": ["By Löwdin's projections, Cu's d orbitals hold 9.74 electrons, and dxy + dx²−y² − (dxz + dyz)/2 − dz² is +0.06, with z along the axis of Vzz. These counts move charge from anions to cations, so they compare only between sites with like neighbours, and to about 0.03 electron. A positive imbalance makes Vzz more positive, but uneven p orbitals, which aren't counted, often outweigh it.", "At Sr1, Sr2, Sr3, Sr4, Ga1, Ga2 and Ga3, a coarser mesh of k-points may change the gradient by up to a quarter, or by 0.04 × 10²¹ V/m² where it is small.", "Where the asymmetry is near 1, Vzz's sign and axis say little."]}, "run_times": {"this_property": ["Our DFT code, r²SCAN single point with electric field gradients, 2 runs (8 atoms): 24 s (720 k-points) and 41 s (1,560 k-points) on 16 vCPUs (AMD EPYC).", "Our DFT code, r²SCAN single point (8 atoms, 384 k-points): 65 s on 4 vCPUs (AMD EPYC).", "Together these used 22 vCPU-minutes."]}}